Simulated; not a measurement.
{"series": "Loss of a proton from Pd(II) with 1 × malonate, at a net charge of q", "what_changes": "the net charge q, by protons", "about": "These values are gathered from the members' own records, and the series may have further members that aren't given here. A pair of members is compared in the methods that have both. The methods disagree on it if two put it in opposite orders, each by more than any stated margin, and it's otherwise too close to tell if one is within that margin. Signs are counted likewise. A percentage is null where the mean size is within the margin. Agreement between methods doesn't show that they're right.", "quantities": [{"quantity": "pKa, with 12 outer waters", "methods_and_checks": ["Single points in def2-TZVPD and SMD water, with any CCSD(T) in a local approximation (DLPNO) and near its basis limit, on B3LYP-D4's structures and vibrations of the lowest forms that a learned potential proposed, at 25 °C. Any CCSD(T) has ωB97M-V's outer waters. All methods share their arrangements, which scatter by about 6 kJ/mol a solute, so small differences between members may be chance. Against 183 pKa values of complexes and oxoacids that were measured, or follow from measured constants, ωB97M-V's values with 12 outer waters were 1.6 powers of ten off on average (26% of their mean size), with a mean error of −0.3. The other methods' average misses were: PBE0-D3(BJ) 2.2, r²SCAN-D4 2.6, CCSD(T) 2.1 (on 81). Between like-charged cases that differ only in the ion or the ligand, the 1548 changes were off by 55% of their measured mean size, and 90% of the 1221 of a power of ten or more had the right sign. Within one oxidation state, the 563 changes were off by 80% of their measured mean size, and 85% of the 362 of a power of ten or more had the right sign. The check of ωB97M-V, whose marks were 2 powers of ten, 50% and 85%, was missed. "], "members": [{"member": "q = +1", "note": "[Pd(C₃H₃O₄)(H₂O)₃]⁺ ⇌ [Pd(C₃H₂O₄)(H₂O)₂] + H₂O + H⁺.", "ωB97M-V": -0.9, "PBE0-D3(BJ)": -1.2, "r²SCAN-D4": -1.4, "CCSD(T)": -1.8}, {"member": "q = 0", "note": "[Pd(C₃H₂O₄)(H₂O)₂] ⇌ [Pd(C₃H₂O₄)(OH)(H₂O)]⁻ + H⁺.", "ωB97M-V": 5.7, "PBE0-D3(BJ)": 4.8, "r²SCAN-D4": 3.7, "CCSD(T)": 6.5}], "agreement": {"margin": 0.5, "all methods": {"on_each_member's_sign": {"agree": 2, "disagree": 0}, "on_each_pair's_order": {"agree": 1, "disagree": 0}}, "PBE0-D3(BJ) against ωB97M-V": {"on_each_member's_sign": {"agree": 2, "disagree": 0}, "on_each_pair's_order": {"agree": 1, "disagree": 0}, "mean_difference": -0.6, "mean_absolute_difference_as_percent_of_the_mean_size": 18.2, "mean_absolute_difference_in_changes_between_members_as_percent_of_their_mean_size": 9.1}, "r²SCAN-D4 against ωB97M-V": {"on_each_member's_sign": {"agree": 2, "disagree": 0}, "on_each_pair's_order": {"agree": 1, "disagree": 0}, "mean_difference": -1.25, "mean_absolute_difference_as_percent_of_the_mean_size": 37.9, "mean_absolute_difference_in_changes_between_members_as_percent_of_their_mean_size": 22.7}, "CCSD(T) against ωB97M-V": {"on_each_member's_sign": {"agree": 2, "disagree": 0}, "on_each_pair's_order": {"agree": 1, "disagree": 0}, "mean_difference": -0.05, "mean_absolute_difference_as_percent_of_the_mean_size": 25.8, "mean_absolute_difference_in_changes_between_members_as_percent_of_their_mean_size": 25.8}}}, {"quantity": "pKa, with no outer waters", "methods_and_checks": ["Single points in def2-TZVPD and SMD water, with any CCSD(T) in a local approximation (DLPNO) and near its basis limit, on B3LYP-D4's structures and vibrations of the lowest forms that a learned potential proposed, at 25 °C. Each species' form was chosen by ωB97M-V, allowing for outer waters, and so needn't be its lowest without them, or in another method. Against 184 pKa values of complexes and oxoacids that were measured, or follow from measured constants, ωB97M-V's values with no outer waters were 3.7 powers of ten off on average (61% of their mean size), with a mean error of −1.6. The other methods' average misses were: PBE0-D3(BJ) 3.7, r²SCAN-D4 3.6, LC-ωPBE-D3(BJ) 3.8, CCSD(T) 4.3 (on 98). Between like-charged cases that differ only in the ion or the ligand, the 1583 changes were off by 91% of their measured mean size, and 87% of the 1256 of a power of ten or more had the right sign. Within one oxidation state, the 564 changes were off by 118% of their measured mean size, and 85% of the 363 of a power of ten or more had the right sign. The check of ωB97M-V, whose marks were 2 powers of ten, 50% and 85%, was missed. "]}]}